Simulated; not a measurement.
{"formula": "Ca3BiSb", "space_group": "Pmmn", "property": "Seebeck coefficient against doping and temperature", "of": {"carriers": "holes"}, "method": {"name": "Boltzmann equation at a constant relaxation time, on r²SCAN's bands with spin–orbit coupling and without rVV10", "program": "The DFT code and BoltzTraP2 26.3.1", "known_error": "In our tests on 18 doped crystals with gaps under 1 eV in r²SCAN, it missed 76 measured coefficients by 24 μV/K in the median, and nine in ten by under 100. Our checks add no k-points between the lines that a note describes, so a value can occasionally be off by several times what they show, above all where many bands cross near an edge, as in a supercell."}, "notes": ["Each mass is that of one parabolic band with as many holes and the same conductivity or Seebeck coefficient. Those are of the holes alone, and count the undoped crystal's own among them.", "The values without an axis are for grains of all orientations side by side.", "While one sign of carrier conducts, the coefficient depends on how the relaxation time changes with energy, and not on its length. The second set of values has scattering in proportion to the density of states, which in doped crystals missed measurements by more, nearly always falling short, and sometimes had the wrong sign.", "The highest power factor is sought among the dopings of 10¹⁷ to 10²¹ per cm³ that give the coefficient the carriers' own sign, and leave the Fermi level within 0.5 eV of the gap.", "Doping only moves the Fermi level in the static crystal's bands, which is crude at 10²¹ per cm³. Phonon drag and polarons are left out, and whether the crystal can be so doped or so heated isn't calculated.", "The remaining notes are on the crystal's structure and ground state.", "Without spin–orbit coupling, the gap in r²SCAN+rVV10 of a compound of Pb, Bi or Po can be far wider than the real one, as it is in PbTe and Bi₂Te₃.", "With spin–orbit coupling a gap in r²SCAN+rVV10 is usually too narrow, so it needn't be nearer the real one than the gap without."], "caution": "Some of these results are doubtful; see the notes after them.", "structure": {"origin_choice": 2, "cell": {"a": 4.706, "b": 7.545, "c": 9.397}, "sites": [["Ca", "2a", 0.25, 0.25, 0.0648], ["Ca", "4e", 0.25, 0.0154, 0.6735], ["Bi", "2b", 0.25, 0.75, 0.1477], ["Sb", "2a", 0.25, 0.25, 0.3949]], "relaxed_in": "r²SCAN+rVV10", "starting_structure": "a calculated one from the Alexandria database"}, "values": {"net_doping_per_cm3": [1e+18, 1e+19, 1e+20, 1e+21], "seebeck_coefficient_microvolt_per_K": {"300 K": [388, 202, 72, 13], "600 K": [485, 302, 135, 42], "900 K": [112, 334, 188, 71]}, "seebeck_coefficient_with_scattering_by_density_of_states_microvolt_per_K": {"300 K": [322, 139, 19, -25], "600 K": [417, 225, 59, -33], "900 K": [330, 277, 102, -24]}, "seebeck_coefficient_by_axis_microvolt_per_K": {"a": {"300 K": [386, 202, 83, 35], "600 K": [487, 319, 162, 95], "900 K": [-85, 338, 236, 138]}, "b": {"300 K": [388, 202, 70, 10], "600 K": [492, 299, 131, 27], "900 K": [451, 358, 180, 46]}, "c": {"300 K": [390, 204, 75, -20], "600 K": [451, 300, 128, 9], "900 K": [-292, 228, 171, 41]}}, "conductivity_over_relaxation_time_1e18_per_ohm_m_s": {"300 K": [0.075, 0.71, 5.2, 18], "600 K": [0.057, 0.54, 4.4, 17], "900 K": [0.15, 0.43, 3.4, 16]}, "conductivity_over_relaxation_time_by_axis_1e18_per_ohm_m_s": {"a": {"300 K": [0.029, 0.28, 2.1, 12], "600 K": [0.023, 0.22, 1.9, 13], "900 K": [0.098, 0.21, 1.7, 13]}, "b": {"300 K": [0.16, 1.5, 11, 36], "600 K": [0.12, 1.2, 9.2, 34], "900 K": [0.22, 0.87, 7.1, 30]}, "c": {"300 K": [0.034, 0.32, 2.4, 5.1], "600 K": [0.026, 0.25, 2.0, 5.3], "900 K": [0.14, 0.21, 1.5, 5.2]}}, "undoped_seebeck_coefficient_microvolt_per_K": {"600 K": 103, "900 K": 0}, "undoped_seebeck_coefficient_with_scattering_by_density_of_states_microvolt_per_K": {"600 K": 515, "900 K": 311}, "undoped_seebeck_coefficient_by_axis_microvolt_per_K": {"a": {"600 K": -222, "900 K": -209}, "b": {"600 K": 642, "900 K": 456}, "c": {"600 K": -430, "900 K": -383}}, "undoped_conductivity_over_relaxation_time_1e18_per_ohm_m_s": {"600 K": 0.0096, "900 K": 0.15}, "undoped_conductivity_over_relaxation_time_by_axis_1e18_per_ohm_m_s": {"a": {"600 K": 0.0059, "900 K": 0.1}, "b": {"600 K": 0.013, "900 K": 0.18}, "c": {"600 K": 0.0097, "900 K": 0.16}}, "undoped_carriers_of_each_sign_per_cm3": {"600 K": 1.1e+17, "900 K": 2e+18}, "fermi_level_below_the_valence_band_top_eV": {"300 K": [-0.05, 0.02, 0.14, 0.38], "600 K": [-0.17, -0.05, 0.11, 0.37], "900 K": [-0.25, -0.14, 0.05, 0.34]}, "conductivity_mass_in_electron_masses": {"300 K": [0.37, 0.39, 0.54, 1.6], "600 K": [0.5, 0.52, 0.65, 1.6], "900 K": [0.69, 0.7, 0.82, 1.7]}, "seebeck_mass_in_electron_masses": {"300 K": [0.44, 0.45, 0.54, 0.42], "600 K": [0.51, 0.52, 0.57, 0.71], "900 K": [0.58, 0.59, 0.62, 0.81]}, "highest_power_factor_over_relaxation_time_1e10_W_per_m_K2_s": {"300 K": 3.3, "600 K": 8.1, "900 K": 12}, "doping_at_that_power_factor_per_cm3": {"300 K": 3e+19, "600 K": 8e+19, "900 K": 2e+20}, "seebeck_coefficient_at_that_power_factor_microvolt_per_K": {"300 K": 135, "600 K": 152, "900 K": 160}, "gap_of_these_bands_eV": 0.69}, "ground_state": {"method": "r²SCAN+rVV10", "program": "dft", "energy_above_hull_meV_per_atom": 23, "magnetic_order": "none"}, "notes_on_the_results": {"notes": ["The undoped crystal's own electrons and holes change the coefficient by 10 μV/K or more up to 10¹⁸ per cm³ at 600 K and up to 10¹⁹ at 900 K, and the second set's often at heavier doping and lower temperature too. Those values hang on the gap, and on giving electrons and holes the same relaxation time. r²SCAN usually makes a gap too narrow.", "The bands have a gap of 0.69 eV, against a gap of 0.87 eV without spin–orbit coupling.", "Within 0.3 eV of their top, the valence bands have maxima at Γ (one valley).", "The sums count the calculated bands' states within 1.2 eV of the band edges, with BoltzTraP2's limit on the Fermi function's argument (fd._FD_XMAX) set to 60. For the second set, our script finds the mean squared velocity at each energy in bins of 0.005 meV, on up to eight randomly shifted k-meshes.", "BoltzTraP2 interpolated the bands from 780 k-points that symmetry leaves distinct, and misses further points near the edges by about 1 meV. The crystal's lattice planes lie up to 9.4 Å apart, so each k-point near a band edge was put on a line of 12 across the zone, at right angles to those planes. As a check, the sums were repeated with lines of half as many, and with a Fourier series that is smoother from one line to the next, each time with other random shifts. That changes the given tables of Seebeck coefficients and conductivities by 1% or less, with a coefficient's size taken as at least 86 μV/K and at most 500.", "The undoped values hang on the gap, and the coefficient above all on the assumption that electrons and holes have the same relaxation time. At 300 K so few carriers cross the gap that they aren't given."]}, "run_times": {"this_property": ["r²SCAN single point, 2 runs (10 atoms): 7 s (45 k-points) and 16 s (108 k-points) on 4 vCPUs (AMD EPYC).", "r²SCAN single point with band energies (10 atoms, 72 k-points, bands at 88 k-points): 11 s on 16 vCPUs (AMD EPYC).", "r²SCAN single point with band energies, 2 runs (10 atoms, 72 k-points): 15 s (bands at 10 k-points) and 16 s (bands at 11 k-points) on 4 vCPUs (AMD EPYC).", "r²SCAN+SOC single point with band energies, 4 runs (10 atoms, 60 k-points): from 18 s (bands at 28 k-points) to 59 s (bands at 115 k-points) on 16 vCPUs (AMD EPYC), summing to 2.7 min.", "r²SCAN+SOC single point with band energies, 3 runs (10 atoms, 60 k-points, bands at 173 k-points): 67 s to 2.0 min each on 16 vCPUs (Intel Xeon), summing to 4.8 min.", "BoltzTraP2, band interpolation and Boltzmann transport, 3 runs (10 atoms, 11 bands): from 12 s to 19 s (both of those: 780 irreducible k-points) on 4 vCPUs (Intel Xeon), summing to 48 s.", "BoltzTraP2, band interpolation and search for valleys (10 atoms, 11 bands, 267 irreducible k-points): 5 s on 4 vCPUs (AMD EPYC).", "Together these used 2.2 vCPU-hours."]}}